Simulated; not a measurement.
{"material": "amorphous Y₀.₅Zr₀.₅O₁.₂₇N₀.₃₂ on 4H-SiC", "family": "amorphous insulators on GaN and silicon carbide", "design": {"channel": "4H-SiC", "host": "Y", "guest": "Zr", "share": 0.5, "nitrogen": 0.2}, "what": "one periodic stack of amorphous Y₀.₅Zr₀.₅O₁.₂₇N₀.₃₂ and 4H-SiC(0001), with two interfaces", "formula": "Y18Zr18C120H24N14O54Si120", "method": "Quenched from the melt with the learned potential PET-MAD, and partly relaxed in r²SCAN with the channel's inner planes held. The barriers use this stack's line-up, HSE06 edges for the channel, and dielectric-dependent PBE0 edges for the vibrating glass. The channel is two mirrored halves, whose backs are capped with hydrogen and face each other across a gap.", "check_against_measurements": {"summary": "Barriers for holes were compared with 18 photoemission values from three groups, mostly of simple oxides on GaN. A change of insulator within one group's values was 0.63 eV off, against 1.03 eV for predicting no change, but among the metal oxides alone it was hardly better than predicting no change. Barriers for electrons failed the same check (1.6 eV off, no better than no change), and oxynitrides, the interface's own dipole and the other properties are unchecked.", "properties": {"barrier for holes": {"bar": "missed, with an error in a change of 0.63 eV, where 0.5 was allowed and predicting no change gives 1.03", "least_change_taken_as_resolved": "0.65 eV"}}, "failed": {"barrier for electrons": "an error in a change of 1.63 eV, against a bar of 0.50 and 1.60 for predicting no change"}}, "known_limit": "Against 12 measured cases on GaN and SiC, ten of this method's conduction edges were within about 0.8 eV, as often high as low. MgO's was about 3 eV too low, and that of an oxide of Al and Ti 1.5 eV too high. So a change in the barrier for electrons between insulators was no better than predicting none.", "caveats": ["By our own rule, a cell is partly crystallised if its cations' strongest Bragg peak is over half a perfect crystal's. Glassy ones have 0.15 to 0.4 of it, and some lie between.", "The hybrid's gaps of these glasses can miss those of real films by about 2 eV either way. Silica's is 9.9 eV against a measured 8.9 (Afanas'ev and Stesmans, 2000), and MgO's barriers on GaN are 2.3 eV for holes and 0.1 for electrons, against a measured 1.2 and 2.8 (Supardan and colleagues, 2019)."], "quench_ps": 13.8, "partly_crystallised": false, "strongest_bragg_peak_of_the_cations": 0.366, "barriers_ev": {"electrons": -0.631, "holes": 1.995}, "r2scan_gap_at_one_k_point_ev": 1.721, "largest_force_left_ev_angstrom": 0.084, "structure_from_learned_potential": {"lattice_angstrom": [[9.228, 5.328, 0.0], [-9.228, 5.328, 0.0], [0.0, 0.0, 44.983]], "sites_fractional": [["Si", 0.0021, 0.5036, 0.6105], ["Si", 0.1697, 0.8376, 0.6084], ["Si", 0.0041, 0.0018, 0.61], ["Si", 0.1651, 0.3329, 0.6119], ["Si", 0.3284, 0.6674, 0.6091], ["Si", 0.3405, 0.1695, 0.6109], ["Si", 0.4975, 0.5043, 0.611], ["Si", 0.6678, 0.8351, 0.6097], ["Si", 0.5025, 0.0021, 0.6111], ["Si", 0.6714, 0.3412, 0.6076], ["Si", 0.8393, 0.6719, 0.6093], ["Si", 0.8327, 0.1627, 0.6098], ["C", 0.1649, 0.6684, 0.5947], ["C", 0.3378, 0.0029, 0.5959], ["C", 0.171, 0.1689, 0.5966], ["C", 0.331, 0.5006, 0.5961], ["C", 0.5007, 0.8352, 0.5962], ["C", 0.5023, 0.3387, 0.5957], ["C", 0.6685, 0.6681, 0.5965], ["C", 0.8349, 0.9996, 0.5954], ["C", 0.6681, 0.169, 0.5961], ["C", 0.8378, 0.5054, 0.5952], ["C", 0.0024, 0.836, 0.595], ["C", 0.9989, 0.3336, 0.5968], ["Si", 0.166, 0.6665, 0.5532], ["Si", 0.3344, 0.0007, 0.5537], ["Si", 0.1676, 0.1673, 0.5542], ["Si", 0.3326, 0.4995, 0.5539], ["Si", 0.5001, 0.8339, 0.5538], ["Si", 0.4998, 0.3344, 0.5536], ["Si", 0.6668, 0.6667, 0.5538], ["Si", 0.8337, 1.0, 0.5535], ["Si", 0.6667, 0.1667, 0.5536], ["Si", 0.8344, 0.5012, 0.5532], ["Si", 0.0002, 0.8338, 0.5532], ["Si", 0.0, 0.3334, 0.5541], ["C", 0.1667, 0.5, 0.5394], ["C", 0.3333, 0.8333, 0.5394], ["C", 0.1667, 1.0, 0.5394], ["C", 0.3333, 0.3333, 0.5394], ["C", 0.5, 0.6667, 0.5394], ["C", 0.5, 0.1667, 0.5394], ["C", 0.6667, 0.5, 0.5394], ["C", 0.8333, 0.8333, 0.5394], ["C", 0.6667, 1.0, 0.5394], ["C", 0.8333, 0.3333, 0.5394], ["C", 0.0, 0.6667, 0.5394], ["C", 0.0, 0.1667, 0.5394], ["Si", 0.1667, 0.5, 0.4973], ["Si", 0.3333, 0.8333, 0.4973], ["Si", 0.1667, 1.0, 0.4973], ["Si", 0.3333, 0.3333, 0.4973], ["Si", 0.5, 0.6667, 0.4973], ["Si", 0.5, 0.1667, 0.4973], ["Si", 0.6667, 0.5, 0.4973], ["Si", 0.8333, 0.8333, 0.4973], ["Si", 0.6667, 1.0, 0.4973], ["Si", 0.8333, 0.3333, 0.4973], ["Si", 0.0, 0.6667, 0.4973], ["Si", 0.0, 0.1667, 0.4973], ["C", 0.1667, 0.6667, 0.4832], ["C", 0.3333, 0.0, 0.4832], ["C", 0.1667, 0.1667, 0.4832], ["C", 0.3333, 0.5, 0.4832], ["C", 0.5, 0.8333, 0.4832], ["C", 0.5, 0.3333, 0.4832], ["C", 0.6667, 0.6667, 0.4832], ["C", 0.8333, 0.0, 0.4832], ["C", 0.6667, 0.1667, 0.4832], ["C", 0.8333, 0.5, 0.4832], ["C", 0.0, 0.8333, 0.4832], ["C", 0.0, 0.3333, 0.4832], ["Si", 0.1667, 0.6667, 0.4413], ["Si", 0.3333, 0.0, 0.4413], ["Si", 0.1667, 0.1667, 0.4413], ["Si", 0.3333, 0.5, 0.4413], ["Si", 0.5, 0.8333, 0.4413], ["Si", 0.5, 0.3333, 0.4413], ["Si", 0.6667, 0.6667, 0.4413], ["Si", 0.8333, 0.0, 0.4413], ["Si", 0.6667, 0.1667, 0.4413], ["Si", 0.8333, 0.5, 0.4413], ["Si", 0.0, 0.8333, 0.4413], ["Si", 0.0, 0.3333, 0.4413], ["C", 1.0, 0.5, 0.4274], ["C", 0.1667, 0.8333, 0.4274], ["C", 0.0, 0.0, 0.4274], ["C", 0.1667, 0.3333, 0.4274], ["C", 0.3333, 0.6667, 0.4274], ["C", 0.3333, 0.1667, 0.4274], ["C", 0.5, 0.5, 0.4274], ["C", 0.6667, 0.8333, 0.4274], ["C", 0.5, 1.0, 0.4274], ["C", 0.6667, 0.3333, 0.4274], ["C", 0.8333, 0.6667, 0.4274], ["C", 0.8333, 0.1667, 0.4274], ["Si", 1.0, 0.5, 0.3853], ["Si", 0.1667, 0.8333, 0.3853], ["Si", 0.0, 0.0, 0.3853], ["Si", 0.1667, 0.3333, 0.3853], ["Si", 0.3333, 0.6667, 0.3853], ["Si", 0.3333, 0.1667, 0.3853], ["Si", 0.5, 0.5, 0.3853], ["Si", 0.6667, 0.8333, 0.3853], ["Si", 0.5, 1.0, 0.3853], ["Si", 0.6667, 0.3333, 0.3853], ["Si", 0.8333, 0.6667, 0.3853], ["Si", 0.8333, 0.1667, 0.3853], ["C", 0.1667, 0.6667, 0.3713], ["C", 0.3333, 0.0, 0.3713], ["C", 0.1667, 0.1667, 0.3713], ["C", 0.3333, 0.5, 0.3713], ["C", 0.5, 0.8333, 0.3713], ["C", 0.5, 0.3333, 0.3713], ["C", 0.6667, 0.6667, 0.3713], ["C", 0.8333, 0.0, 0.3713], ["C", 0.6667, 0.1667, 0.3713], ["C", 0.8333, 0.5, 0.3713], ["C", 0.0, 0.8333, 0.3713], ["C", 0.0, 0.3333, 0.3713], ["H", 0.1667, 0.6667, 0.3475], ["H", 0.3333, 0.0, 0.3475], ["H", 0.1667, 0.1667, 0.3475], ["H", 0.3333, 0.5, 0.3475], ["H", 0.5, 0.8333, 0.3475], ["H", 0.5, 0.3333, 0.3475], ["H", 0.6667, 0.6667, 0.3475], ["H", 0.8333, 0.0, 0.3475], ["H", 0.6667, 0.1667, 0.3475], ["H", 0.8333, 0.5, 0.3475], ["H", 0.0, 0.8333, 0.3475], ["H", 0.0, 0.3333, 0.3475], ["Si", 0.9996, 0.5004, 0.999], ["Si", 0.1607, 0.8307, 0.999], ["Si", 0.0006, 0.0056, 0.9984], ["Si", 0.1682, 0.335, 0.0], ["Si", 0.3348, 0.6724, 0.9988], ["Si", 0.3375, 0.1735, 0.9988], ["Si", 0.5041, 0.5059, 0.9977], ["Si", 0.6683, 0.8403, 0.0014], ["Si", 0.4996, 0.004, 0.0004], ["Si", 0.6706, 0.3364, 0.0002], ["Si", 0.8373, 0.6729, 0.0024], ["Si", 0.8274, 0.1627, 0.9994], ["C", 0.1659, 0.6676, 0.0132], ["C", 0.33, 0.0008, 0.0124], ["C", 0.1695, 0.1696, 0.0134], ["C", 0.336, 0.5042, 0.0128], ["C", 0.4999, 0.8374, 0.0141], ["C", 0.5029, 0.3389, 0.0132], ["C", 0.6675, 0.6706, 0.0137], ["C", 0.8349, 0.0028, 0.0147], ["C", 0.6657, 0.1682, 0.0144], ["C", 0.8359, 0.5037, 0.0142], ["C", 0.0023, 0.8393, 0.0143], ["C", 0.9979, 0.3326, 0.0127], ["Si", 0.1664, 0.6667, 0.0555], ["Si", 0.3323, 1.0, 0.0554], ["Si", 0.1672, 0.167, 0.0555], ["Si", 0.3341, 0.5007, 0.0553], ["Si", 0.4998, 0.834, 0.056], ["Si", 0.5001, 0.3345, 0.0555], ["Si", 0.6662, 0.6669, 0.056], ["Si", 0.8339, 0.0007, 0.0561], ["Si", 0.6665, 0.1667, 0.0561], ["Si", 0.834, 0.5004, 0.0561], ["Si", 0.001, 0.835, 0.0561], ["Si", 0.9994, 0.3331, 0.0554], ["C", 0.1667, 0.5, 0.0698], ["C", 0.3333, 0.8333, 0.0698], ["C", 0.1667, 1.0, 0.0698], ["C", 0.3333, 0.3333, 0.0698], ["C", 0.5, 0.6667, 0.0698], ["C", 0.5, 0.1667, 0.0698], ["C", 0.6667, 0.5, 0.0698], ["C", 0.8333, 0.8333, 0.0698], ["C", 0.6667, 1.0, 0.0698], ["C", 0.8333, 0.3333, 0.0698], ["C", 0.0, 0.6667, 0.0698], ["C", 0.0, 0.1667, 0.0698], ["Si", 0.1667, 0.5, 0.1119], ["Si", 0.3333, 0.8333, 0.1119], ["Si", 0.1667, 1.0, 0.1119], ["Si", 0.3333, 0.3333, 0.1119], ["Si", 0.5, 0.6667, 0.1119], ["Si", 0.5, 0.1667, 0.1119], ["Si", 0.6667, 0.5, 0.1119], ["Si", 0.8333, 0.8333, 0.1119], ["Si", 0.6667, 1.0, 0.1119], ["Si", 0.8333, 0.3333, 0.1119], ["Si", 0.0, 0.6667, 0.1119], ["Si", 0.0, 0.1667, 0.1119], ["C", 0.1667, 0.6667, 0.126], ["C", 0.3333, 0.0, 0.126], ["C", 0.1667, 0.1667, 0.126], ["C", 0.3333, 0.5, 0.126], ["C", 0.5, 0.8333, 0.126], ["C", 0.5, 0.3333, 0.126], ["C", 0.6667, 0.6667, 0.126], ["C", 0.8333, 0.0, 0.126], ["C", 0.6667, 0.1667, 0.126], ["C", 0.8333, 0.5, 0.126], ["C", 0.0, 0.8333, 0.126], ["C", 0.0, 0.3333, 0.126], ["Si", 0.1667, 0.6667, 0.1679], ["Si", 0.3333, 0.0, 0.1679], ["Si", 0.1667, 0.1667, 0.1679], ["Si", 0.3333, 0.5, 0.1679], ["Si", 0.5, 0.8333, 0.1679], ["Si", 0.5, 0.3333, 0.1679], ["Si", 0.6667, 0.6667, 0.1679], ["Si", 0.8333, 0.0, 0.1679], ["Si", 0.6667, 0.1667, 0.1679], ["Si", 0.8333, 0.5, 0.1679], ["Si", 0.0, 0.8333, 0.1679], ["Si", 0.0, 0.3333, 0.1679], ["C", 1.0, 0.5, 0.1818], ["C", 0.1667, 0.8333, 0.1818], ["C", 0.0, 0.0, 0.1818], ["C", 0.1667, 0.3333, 0.1818], ["C", 0.3333, 0.6667, 0.1818], ["C", 0.3333, 0.1667, 0.1818], ["C", 0.5, 0.5, 0.1818], ["C", 0.6667, 0.8333, 0.1818], ["C", 0.5, 1.0, 0.1818], ["C", 0.6667, 0.3333, 0.1818], ["C", 0.8333, 0.6667, 0.1818], ["C", 0.8333, 0.1667, 0.1818], ["Si", 1.0, 0.5, 0.2239], ["Si", 0.1667, 0.8333, 0.2239], ["Si", 0.0, 0.0, 0.2239], ["Si", 0.1667, 0.3333, 0.2239], ["Si", 0.3333, 0.6667, 0.2239], ["Si", 0.3333, 0.1667, 0.2239], ["Si", 0.5, 0.5, 0.2239], ["Si", 0.6667, 0.8333, 0.2239], ["Si", 0.5, 1.0, 0.2239], ["Si", 0.6667, 0.3333, 0.2239], ["Si", 0.8333, 0.6667, 0.2239], ["Si", 0.8333, 0.1667, 0.2239], ["C", 0.1667, 0.6667, 0.2379], ["C", 0.3333, 0.0, 0.2379], ["C", 0.1667, 0.1667, 0.2379], ["C", 0.3333, 0.5, 0.2379], ["C", 0.5, 0.8333, 0.2379], ["C", 0.5, 0.3333, 0.2379], ["C", 0.6667, 0.6667, 0.2379], ["C", 0.8333, 0.0, 0.2379], ["C", 0.6667, 0.1667, 0.2379], ["C", 0.8333, 0.5, 0.2379], ["C", 0.0, 0.8333, 0.2379], ["C", 0.0, 0.3333, 0.2379], ["H", 0.1667, 0.6667, 0.2617], ["H", 0.3333, 0.0, 0.2617], ["H", 0.1667, 0.1667, 0.2617], ["H", 0.3333, 0.5, 0.2617], ["H", 0.5, 0.8333, 0.2617], ["H", 0.5, 0.3333, 0.2617], ["H", 0.6667, 0.6667, 0.2617], ["H", 0.8333, 0.0, 0.2617], ["H", 0.6667, 0.1667, 0.2617], ["H", 0.8333, 0.5, 0.2617], ["H", 0.0, 0.8333, 0.2617], ["H", 0.0, 0.3333, 0.2617], ["N", 0.3635, 0.7551, 0.763], ["N", 0.7624, 0.574, 0.9115], ["Y", 0.1938, 0.5518, 0.7429], ["Y", 0.5782, 0.7549, 0.7457], ["O", 0.1138, 0.3958, 0.9068], ["Y", 0.3983, 0.9874, 0.8637], ["O", 0.169, 0.334, 0.9636], ["O", 0.3434, 0.8991, 0.8169], ["N", 0.7946, 0.7275, 0.775], ["O", 0.5981, 0.1521, 0.843], ["O", 0.5367, 0.9123, 0.7151], ["Zr", 0.7219, 0.1211, 0.739], ["O", 0.161, 0.8916, 0.7597], ["O", 0.826, 0.1426, 0.6467], ["Zr", 0.317, 0.3104, 0.6707], ["O", 0.8071, 0.1402, 0.9633], ["O", 0.6661, 0.8335, 0.6466], ["N", 0.4931, 0.5117, 0.65], ["O", 0.8511, 0.6743, 0.6471], ["O", 0.6015, 0.4041, 0.7635], ["Zr", 0.074, 0.1245, 0.7378], ["Y", 0.5566, 0.3532, 0.9319], ["O", 0.9955, 0.506, 0.9623], ["Y", 0.1404, 0.9057, 0.8091], ["Y", 0.9906, 0.1834, 0.9324], ["O", 0.0573, 0.6884, 0.8943], ["N", 0.1712, 0.5026, 0.8055], ["O", 0.7473, 0.9689, 0.7618], ["Y", 0.8211, 0.931, 0.8035], ["O", 0.083, 0.1043, 0.7908], ["Zr", 0.6287, 0.9779, 0.9314], ["O", 0.3566, 0.1822, 0.9621], ["O", 0.671, 0.7331, 0.7009], ["O", 0.9247, 0.4141, 0.8528], ["O", 0.6826, 0.3574, 0.6447], ["Zr", 0.748, 0.4167, 0.7305], ["Zr", 0.9506, 0.4812, 0.7992], ["O", 0.1975, 0.7273, 0.7091], ["O", 0.2413, 0.0602, 0.8486], ["O", 0.1926, 0.2989, 0.8465], ["Zr", 0.6705, 0.5725, 0.6753], ["O", 0.6303, 0.5631, 0.8462], ["Y", 0.4124, 0.3247, 0.8614], ["Y", 0.5535, 0.6999, 0.867], ["O", 0.3815, 0.5698, 0.7163], ["N", 0.2468, 0.2052, 0.7137], ["Y", 0.9657, 0.3152, 0.6735], ["Zr", 0.6951, 0.6939, 0.9385], ["Y", 0.8752, 0.6191, 0.86], ["Zr", 0.0552, 0.0722, 0.8587], ["Zr", 0.953, 0.7568, 0.7445], ["O", 0.0535, 0.0667, 0.9001], ["Zr", 0.5589, 0.2017, 0.6714], ["Zr", 0.9637, 0.6318, 0.934], ["Y", 0.1563, 0.487, 0.864], ["O", 0.4464, 0.5423, 0.779], ["Zr", 0.2324, 0.3392, 0.7999], ["N", 0.7387, 0.2596, 0.7042], ["Y", 0.8494, 0.9557, 0.6781], ["N", 0.5686, 0.3885, 0.7013], ["O", 0.5104, 0.087, 0.7551], ["N", 0.5194, 0.5205, 0.9582], ["O", 0.6403, 0.8068, 0.9089], ["O", 0.8724, 0.6143, 0.7071], ["O", 0.1654, 0.8404, 0.6449], ["N", 0.1571, 0.3242, 0.6502], ["O", 0.6688, 0.847, 0.9647], ["O", 0.9783, 0.5703, 0.7573], ["Y", 0.4186, 0.3968, 0.7369], ["O", 0.9401, 0.8663, 0.84], ["O", 0.3523, 0.7021, 0.8561], ["O", 0.4122, 0.4941, 0.8898], ["O", 0.8787, 0.0942, 0.8413], ["O", 0.4965, 0.0069, 0.9634], ["O", 0.1787, 0.3404, 0.7562], ["O", 0.4297, 0.1848, 0.8971], ["O", 0.9675, 0.9168, 0.719], ["O", 0.682, 0.3379, 0.9645], ["O", 0.4434, 0.9291, 0.9074], ["O", 0.1432, 0.8176, 0.9615], ["Y", 0.4702, 0.7376, 0.6766], ["Zr", 0.3652, 0.7233, 0.8091], ["N", 0.0014, 0.5134, 0.6495], ["O", 0.999, 0.9916, 0.646], ["O", 0.3145, 0.673, 0.6448], ["O", 0.337, 0.6798, 0.9628], ["Zr", 0.7898, 0.1987, 0.8621], ["Y", 0.3091, 0.5094, 0.9344], ["Y", 0.5852, 0.2285, 0.7949], ["O", 0.8499, 0.6896, 0.9656], ["O", 0.924, 0.1496, 0.7132], ["O", 0.7521, 0.4546, 0.814], ["N", 0.772, 0.1322, 0.9032], ["Y", 0.3154, 0.9944, 0.9358], ["O", 0.9986, 0.0167, 0.9628], ["O", 0.5838, 0.7798, 0.8172], ["O", 0.4219, 0.324, 0.8112], ["Zr", 0.3493, 0.8978, 0.738], ["Zr", 0.0489, 0.6865, 0.6722], ["Zr", 0.6294, 0.5516, 0.7996], ["N", 0.3703, 0.1805, 0.6491], ["N", 0.7962, 0.2863, 0.7699], ["O", 0.5147, 0.0161, 0.6482], ["O", 0.0307, 0.6762, 0.8202]]}, "structure_after_r2scan": {"lattice_angstrom": [[9.228, 5.328, 0.0], [-9.228, 5.328, 0.0], [0.0, 0.0, 44.983]], "sites_fractional": [["Si", 0.0002, 0.4985, 0.6104], ["Si", 0.1667, 0.8332, 0.6086], ["Si", 0.0018, 0.9998, 0.6095], ["Si", 0.1646, 0.3305, 0.6115], ["Si", 0.3278, 0.6662, 0.6088], ["Si", 0.3378, 0.1652, 0.6103], ["Si", 0.4963, 0.5003, 0.6109], ["Si", 0.6652, 0.8326, 0.6097], ["Si", 0.4999, 0.9989, 0.6097], ["Si", 0.6687, 0.3377, 0.6078], ["Si", 0.8377, 0.6696, 0.6096], ["Si", 0.83, 0.1606, 0.6088], ["C", 0.1632, 0.6653, 0.5948], ["C", 0.3341, 0.9985, 0.5955], ["C", 0.1694, 0.1664, 0.5963], ["C", 0.3307, 0.4992, 0.5961], ["C", 0.4994, 0.8328, 0.5957], ["C", 0.5006, 0.3355, 0.5956], ["C", 0.6672, 0.6658, 0.5968], ["C", 0.8327, 0.997, 0.5952], ["C", 0.6661, 0.1675, 0.5956], ["C", 0.8357, 0.5025, 0.5956], ["C", 0.0007, 0.8337, 0.5951], ["C", 0.9982, 0.3307, 0.5963], ["Si", 0.1656, 0.666, 0.5532], ["Si", 0.3334, 0.9997, 0.5535], ["Si", 0.1674, 0.1668, 0.554], ["Si", 0.3326, 0.4993, 0.5539], ["Si", 0.4999, 0.8334, 0.5535], ["Si", 0.4996, 0.3339, 0.5535], ["Si", 0.6667, 0.6662, 0.5539], ["Si", 0.8332, 0.9992, 0.5533], ["Si", 0.6664, 0.1667, 0.5533], ["Si", 0.8342, 0.5008, 0.5533], ["Si", 0.9998, 0.8332, 0.5532], ["Si", 0.0001, 0.3331, 0.5538], ["C", 0.1667, 0.5, 0.5394], ["C", 0.3333, 0.8333, 0.5394], ["C", 0.1667, 1.0, 0.5394], ["C", 0.3333, 0.3333, 0.5394], ["C", 0.5, 0.6667, 0.5394], ["C", 0.5, 0.1667, 0.5394], ["C", 0.6667, 0.5, 0.5394], ["C", 0.8333, 0.8333, 0.5394], ["C", 0.6667, 1.0, 0.5394], ["C", 0.8333, 0.3333, 0.5394], ["C", 0.0, 0.6667, 0.5394], ["C", 0.0, 0.1667, 0.5394], ["Si", 0.1667, 0.5, 0.4973], ["Si", 0.3333, 0.8333, 0.4973], ["Si", 0.1667, 1.0, 0.4973], ["Si", 0.3333, 0.3333, 0.4973], ["Si", 0.5, 0.6667, 0.4973], ["Si", 0.5, 0.1667, 0.4973], ["Si", 0.6667, 0.5, 0.4973], ["Si", 0.8333, 0.8333, 0.4973], ["Si", 0.6667, 1.0, 0.4973], ["Si", 0.8333, 0.3333, 0.4973], ["Si", 0.0, 0.6667, 0.4973], ["Si", 0.0, 0.1667, 0.4973], ["C", 0.1667, 0.6667, 0.4832], ["C", 0.3333, 0.0, 0.4832], ["C", 0.1667, 0.1667, 0.4832], ["C", 0.3333, 0.5, 0.4832], ["C", 0.5, 0.8333, 0.4832], ["C", 0.5, 0.3333, 0.4832], ["C", 0.6667, 0.6667, 0.4832], ["C", 0.8333, 0.0, 0.4832], ["C", 0.6667, 0.1667, 0.4832], ["C", 0.8333, 0.5, 0.4832], ["C", 0.0, 0.8333, 0.4832], ["C", 0.0, 0.3333, 0.4832], ["Si", 0.1667, 0.6667, 0.4413], ["Si", 0.3333, 0.0, 0.4413], ["Si", 0.1667, 0.1667, 0.4413], ["Si", 0.3333, 0.5, 0.4413], ["Si", 0.5, 0.8333, 0.4413], ["Si", 0.5, 0.3333, 0.4413], ["Si", 0.6667, 0.6667, 0.4413], ["Si", 0.8333, 0.0, 0.4413], ["Si", 0.6667, 0.1667, 0.4413], ["Si", 0.8333, 0.5, 0.4413], ["Si", 0.0, 0.8333, 0.4413], ["Si", 0.0, 0.3333, 0.4413], ["C", 1.0, 0.5, 0.4274], ["C", 0.1667, 0.8333, 0.4274], ["C", 0.0, 0.0, 0.4274], ["C", 0.1667, 0.3333, 0.4274], ["C", 0.3333, 0.6667, 0.4274], ["C", 0.3333, 0.1667, 0.4274], ["C", 0.5, 0.5, 0.4274], ["C", 0.6667, 0.8333, 0.4274], ["C", 0.5, 1.0, 0.4274], ["C", 0.6667, 0.3333, 0.4274], ["C", 0.8333, 0.6667, 0.4274], ["C", 0.8333, 0.1667, 0.4274], ["Si", 1.0, 0.5, 0.3853], ["Si", 0.1667, 0.8333, 0.3853], ["Si", 0.0, 0.0, 0.3853], ["Si", 0.1667, 0.3333, 0.3853], ["Si", 0.3333, 0.6667, 0.3853], ["Si", 0.3333, 0.1667, 0.3853], ["Si", 0.5, 0.5, 0.3853], ["Si", 0.6667, 0.8333, 0.3853], ["Si", 0.5, 1.0, 0.3853], ["Si", 0.6667, 0.3333, 0.3853], ["Si", 0.8333, 0.6667, 0.3853], ["Si", 0.8333, 0.1667, 0.3853], ["C", 0.1667, 0.6667, 0.3713], ["C", 0.3333, 0.0, 0.3713], ["C", 0.1667, 0.1667, 0.3713], ["C", 0.3333, 0.5, 0.3713], ["C", 0.5, 0.8333, 0.3713], ["C", 0.5, 0.3333, 0.3713], ["C", 0.6667, 0.6667, 0.3713], ["C", 0.8333, 0.0, 0.3713], ["C", 0.6667, 0.1667, 0.3713], ["C", 0.8333, 0.5, 0.3713], ["C", 0.0, 0.8333, 0.3713], ["C", 0.0, 0.3333, 0.3713], ["H", 0.1667, 0.6667, 0.3475], ["H", 0.3333, 0.0, 0.3475], ["H", 0.1667, 0.1667, 0.3475], ["H", 0.3333, 0.5, 0.3475], ["H", 0.5, 0.8333, 0.3475], ["H", 0.5, 0.3333, 0.3475], ["H", 0.6667, 0.6667, 0.3475], ["H", 0.8333, 0.0, 0.3475], ["H", 0.6667, 0.1667, 0.3475], ["H", 0.8333, 0.5, 0.3475], ["H", 0.0, 0.8333, 0.3475], ["H", 0.0, 0.3333, 0.3475], ["Si", 0.9979, 0.4964, 0.9996], ["Si", 0.1582, 0.8256, 0.9987], ["Si", 0.9999, 0.0021, 0.9989], ["Si", 0.1663, 0.3318, 0.0], ["Si", 0.3339, 0.6687, 0.9987], ["Si", 0.3359, 0.1706, 0.9987], ["Si", 0.5021, 0.5016, 0.9982], ["Si", 0.6684, 0.8374, 0.0017], ["Si", 0.4999, 0.0015, 0.0003], ["Si", 0.6691, 0.3346, 0.9992], ["Si", 0.8367, 0.6693, 0.0026], ["Si", 0.8272, 0.1602, 0.999], ["C", 0.1651, 0.6645, 0.013], ["C", 0.329, 0.9975, 0.0118], ["C", 0.1687, 0.1672, 0.0134], ["C", 0.3343, 0.5011, 0.0128], ["C", 0.4995, 0.8347, 0.0139], ["C", 0.5017, 0.3351, 0.0131], ["C", 0.6671, 0.6678, 0.0138], ["C", 0.8343, 0.0006, 0.0147], ["C", 0.6656, 0.167, 0.0138], ["C", 0.8344, 0.5004, 0.0142], ["C", 0.0015, 0.8361, 0.0142], ["C", 0.997, 0.3297, 0.0127], ["Si", 0.1662, 0.6662, 0.0555], ["Si", 0.3318, 0.9992, 0.0552], ["Si", 0.1672, 0.1667, 0.0555], ["Si", 0.3337, 0.5, 0.0553], ["Si", 0.4998, 0.8336, 0.0559], ["Si", 0.5, 0.3337, 0.0554], ["Si", 0.6663, 0.6665, 0.0561], ["Si", 0.8338, 0.0004, 0.0561], ["Si", 0.6666, 0.1667, 0.0557], ["Si", 0.8335, 0.4996, 0.0561], ["Si", 0.0008, 0.8344, 0.0561], ["Si", 0.999, 0.3323, 0.0554], ["C", 0.1667, 0.5, 0.0698], ["C", 0.3333, 0.8333, 0.0698], ["C", 0.1667, 1.0, 0.0698], ["C", 0.3333, 0.3333, 0.0698], ["C", 0.5, 0.6667, 0.0698], ["C", 0.5, 0.1667, 0.0698], ["C", 0.6667, 0.5, 0.0698], ["C", 0.8333, 0.8333, 0.0698], ["C", 0.6667, 1.0, 0.0698], ["C", 0.8333, 0.3333, 0.0698], ["C", 0.0, 0.6667, 0.0698], ["C", 0.0, 0.1667, 0.0698], ["Si", 0.1667, 0.5, 0.1119], ["Si", 0.3333, 0.8333, 0.1119], ["Si", 0.1667, 1.0, 0.1119], ["Si", 0.3333, 0.3333, 0.1119], ["Si", 0.5, 0.6667, 0.1119], ["Si", 0.5, 0.1667, 0.1119], ["Si", 0.6667, 0.5, 0.1119], ["Si", 0.8333, 0.8333, 0.1119], ["Si", 0.6667, 1.0, 0.1119], ["Si", 0.8333, 0.3333, 0.1119], ["Si", 0.0, 0.6667, 0.1119], ["Si", 0.0, 0.1667, 0.1119], ["C", 0.1667, 0.6667, 0.126], ["C", 0.3333, 0.0, 0.126], ["C", 0.1667, 0.1667, 0.126], ["C", 0.3333, 0.5, 0.126], ["C", 0.5, 0.8333, 0.126], ["C", 0.5, 0.3333, 0.126], ["C", 0.6667, 0.6667, 0.126], ["C", 0.8333, 0.0, 0.126], ["C", 0.6667, 0.1667, 0.126], ["C", 0.8333, 0.5, 0.126], ["C", 0.0, 0.8333, 0.126], ["C", 0.0, 0.3333, 0.126], ["Si", 0.1667, 0.6667, 0.1679], ["Si", 0.3333, 0.0, 0.1679], ["Si", 0.1667, 0.1667, 0.1679], ["Si", 0.3333, 0.5, 0.1679], ["Si", 0.5, 0.8333, 0.1679], ["Si", 0.5, 0.3333, 0.1679], ["Si", 0.6667, 0.6667, 0.1679], ["Si", 0.8333, 0.0, 0.1679], ["Si", 0.6667, 0.1667, 0.1679], ["Si", 0.8333, 0.5, 0.1679], ["Si", 0.0, 0.8333, 0.1679], ["Si", 0.0, 0.3333, 0.1679], ["C", 1.0, 0.5, 0.1818], ["C", 0.1667, 0.8333, 0.1818], ["C", 0.0, 0.0, 0.1818], ["C", 0.1667, 0.3333, 0.1818], ["C", 0.3333, 0.6667, 0.1818], ["C", 0.3333, 0.1667, 0.1818], ["C", 0.5, 0.5, 0.1818], ["C", 0.6667, 0.8333, 0.1818], ["C", 0.5, 1.0, 0.1818], ["C", 0.6667, 0.3333, 0.1818], ["C", 0.8333, 0.6667, 0.1818], ["C", 0.8333, 0.1667, 0.1818], ["Si", 1.0, 0.5, 0.2239], ["Si", 0.1667, 0.8333, 0.2239], ["Si", 0.0, 0.0, 0.2239], ["Si", 0.1667, 0.3333, 0.2239], ["Si", 0.3333, 0.6667, 0.2239], ["Si", 0.3333, 0.1667, 0.2239], ["Si", 0.5, 0.5, 0.2239], ["Si", 0.6667, 0.8333, 0.2239], ["Si", 0.5, 1.0, 0.2239], ["Si", 0.6667, 0.3333, 0.2239], ["Si", 0.8333, 0.6667, 0.2239], ["Si", 0.8333, 0.1667, 0.2239], ["C", 0.1667, 0.6667, 0.2379], ["C", 0.3333, 0.0, 0.2379], ["C", 0.1667, 0.1667, 0.2379], ["C", 0.3333, 0.5, 0.2379], ["C", 0.5, 0.8333, 0.2379], ["C", 0.5, 0.3333, 0.2379], ["C", 0.6667, 0.6667, 0.2379], ["C", 0.8333, 0.0, 0.2379], ["C", 0.6667, 0.1667, 0.2379], ["C", 0.8333, 0.5, 0.2379], ["C", 0.0, 0.8333, 0.2379], ["C", 0.0, 0.3333, 0.2379], ["H", 0.1667, 0.6667, 0.2617], ["H", 0.3333, 0.0, 0.2617], ["H", 0.1667, 0.1667, 0.2617], ["H", 0.3333, 0.5, 0.2617], ["H", 0.5, 0.8333, 0.2617], ["H", 0.5, 0.3333, 0.2617], ["H", 0.6667, 0.6667, 0.2617], ["H", 0.8333, 0.0, 0.2617], ["H", 0.6667, 0.1667, 0.2617], ["H", 0.8333, 0.5, 0.2617], ["H", 0.0, 0.8333, 0.2617], ["H", 0.0, 0.3333, 0.2617], ["N", 0.3587, 0.7185, 0.7644], ["N", 0.7607, 0.5725, 0.9105], ["Y", 0.1855, 0.5103, 0.7464], ["Y", 0.5703, 0.7165, 0.744], ["O", 0.1185, 0.3785, 0.9056], ["Y", 0.3923, 0.9571, 0.8649], ["O", 0.1653, 0.3284, 0.9635], ["O", 0.3282, 0.837, 0.8209], ["N", 0.7927, 0.6847, 0.7752], ["O", 0.5874, 0.1047, 0.8414], ["O", 0.5249, 0.8724, 0.7152], ["Zr", 0.7053, 0.0802, 0.7385], ["O", 0.1544, 0.8488, 0.7623], ["O", 0.8193, 0.1421, 0.6452], ["Zr", 0.3089, 0.297, 0.6715], ["O", 0.8092, 0.1362, 0.9628], ["O", 0.6595, 0.8276, 0.6466], ["N", 0.4919, 0.5019, 0.6503], ["O", 0.8491, 0.6717, 0.6478], ["O", 0.5879, 0.3635, 0.7643], ["Zr", 0.0569, 0.0861, 0.7366], ["Y", 0.5397, 0.344, 0.9306], ["O", 0.9904, 0.4965, 0.9626], ["Y", 0.127, 0.8422, 0.8118], ["Y", 0.9893, 0.1669, 0.9326], ["O", 0.0393, 0.6227, 0.8928], ["N", 0.1629, 0.4616, 0.8039], ["O", 0.7368, 0.9297, 0.7612], ["Y", 0.813, 0.8848, 0.8022], ["O", 0.0563, 0.054, 0.7907], ["Zr", 0.619, 0.9571, 0.9322], ["O", 0.3527, 0.1771, 0.9616], ["O", 0.6655, 0.6984, 0.6999], ["O", 0.9035, 0.3518, 0.8484], ["O", 0.6751, 0.3515, 0.6455], ["Zr", 0.7349, 0.3822, 0.7308], ["Zr", 0.9321, 0.4295, 0.7999], ["O", 0.1816, 0.6946, 0.7109], ["O", 0.2239, 0.0094, 0.8489], ["O", 0.1647, 0.239, 0.8478], ["Zr", 0.667, 0.5376, 0.6745], ["O", 0.6046, 0.5009, 0.8467], ["Y", 0.3878, 0.2838, 0.862], ["Y", 0.5517, 0.6505, 0.8694], ["O", 0.364, 0.5237, 0.7156], ["N", 0.2275, 0.1722, 0.7119], ["Y", 0.9594, 0.2943, 0.6736], ["Zr", 0.6907, 0.6825, 0.9398], ["Y", 0.8477, 0.5753, 0.8596], ["Zr", 0.0359, 0.0182, 0.86], ["Zr", 0.9524, 0.7176, 0.7446], ["O", 0.0423, 0.0292, 0.9013], ["Zr", 0.5489, 0.1833, 0.6709], ["Zr", 0.958, 0.6174, 0.9346], ["Y", 0.1205, 0.4901, 0.8675], ["O", 0.4535, 0.5225, 0.7752], ["Zr", 0.1955, 0.2749, 0.8023], ["N", 0.7265, 0.227, 0.7046], ["Y", 0.8437, 0.9173, 0.6778], ["N", 0.5568, 0.3585, 0.7022], ["O", 0.4991, 0.052, 0.7546], ["N", 0.5149, 0.5126, 0.9591], ["O", 0.6141, 0.7755, 0.9099], ["O", 0.8643, 0.5761, 0.7069], ["O", 0.1594, 0.8284, 0.6452], ["N", 0.1581, 0.3202, 0.6499], ["O", 0.6701, 0.8412, 0.9648], ["O", 0.9686, 0.5268, 0.7581], ["Y", 0.4006, 0.3525, 0.7387], ["O", 0.9224, 0.8074, 0.8413], ["O", 0.3505, 0.6388, 0.8571], ["O", 0.4279, 0.4461, 0.8962], ["O", 0.8564, 0.029, 0.8419], ["O", 0.4971, 0.0028, 0.9632], ["O", 0.1675, 0.2954, 0.7573], ["O", 0.421, 0.1562, 0.8966], ["O", 0.9648, 0.8772, 0.7188], ["O", 0.6775, 0.3405, 0.9632], ["O", 0.4287, 0.9016, 0.9086], ["O", 0.1377, 0.8067, 0.9608], ["Y", 0.4626, 0.6947, 0.676], ["Zr", 0.3619, 0.6688, 0.8099], ["N", 0.9966, 0.4987, 0.6494], ["O", 0.998, 0.9924, 0.6455], ["O", 0.316, 0.6723, 0.6446], ["O", 0.3374, 0.674, 0.9625], ["Zr", 0.7764, 0.1449, 0.8605], ["Y", 0.3091, 0.5006, 0.9345], ["Y", 0.5758, 0.1897, 0.7949], ["O", 0.8488, 0.6802, 0.9657], ["O", 0.9078, 0.1097, 0.7117], ["O", 0.7398, 0.4168, 0.8136], ["N", 0.7657, 0.0993, 0.9027], ["Y", 0.3146, 0.986, 0.9369], ["O", 0.9986, 0.009, 0.9632], ["O", 0.5824, 0.7196, 0.818], ["O", 0.3921, 0.2876, 0.8096], ["Zr", 0.3394, 0.8561, 0.7387], ["Zr", 0.0476, 0.6709, 0.6723], ["Zr", 0.6155, 0.5165, 0.7993], ["N", 0.3663, 0.1741, 0.6485], ["N", 0.783, 0.2413, 0.7712], ["O", 0.5093, 0.0118, 0.6465], ["O", 0.0218, 0.6195, 0.8252]]}, "definitions": "The barrier for holes is the channel's valence edge less the insulator's, and that for electrons is the insulator's conduction edge less the channel's. By our own rule, the glass's valence edge passes over one filled level for every 20 anions, which in oxides usually puts it 0.2 to 0.7 eV under the highest, and with nitrogen can put it further. Its conduction edge passes over up to as many empty levels that are spread over fewer than ten atoms.", "run_times": ["r²SCAN and HSE06 on the channel's crystal (8 atoms): 8 s on 16 vCPUs (Intel Xeon).", "melt, quench and vibrations of the glass with PET-MAD, 6 runs (99 atoms): 1,512 to 1,624 s each on 4 vCPUs (AMD EPYC).", "r²SCAN relaxation of the glass in the DFT code, 6 runs (99 atoms): 198 to 818 s each on 16 vCPUs (AMD EPYC, Intel Xeon).", "levels of the glass in the DFT code, once with HSE06 and twice with dielectric-dependent PBE0, 6 runs (99 atoms): 198 to 499 s each on 16 vCPUs (AMD EPYC, Intel Xeon).", "melt and quench of the insulator on the channel with PET-MAD, 10 runs (272 atoms): 671 to 1,394 s each on 16 vCPUs (AMD EPYC, Intel Xeon).", "r²SCAN relaxation of the stack in the DFT code, 10 runs (368 atoms): 184 to 492 s each on 16 vCPUs (AMD EPYC, Intel Xeon)."]}